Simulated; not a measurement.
{"formula": "SrAgAuIn", "space_group": "R3m", "property": "Mössbauer parameters", "of": {"nucleus": "197Au"}, "method": {"name": "r²SCAN", "program": "dft", "known_error": "Those of linear gold(I) were 11 to 38% too small, and those of square-planar gold(III) up to 1.9 mm/s off, most of all where the measured one is near zero."}, "notes": ["Spin–orbit coupling is left out, which can move the gradients at and beside Au and In. In our tests it moved some heavy elements' by next to nothing, and Bi's in Bi₂Se₃ by over half.", "The line was fitted to shifts from −1.47 to +2.45 mm/s, so one outside that range may be further off."], "structure": {"cell": {"a": 4.78, "c": 15.636}, "sites": [["Sr", "3a", 0, 0, 0], ["Ag", "3a", 0, 0, 0.2046], ["Au", "3a", 0, 0, 0.794], ["In", "3a", 0, 0, 0.4936]], "relaxed_in": "r²SCAN", "starting_structure": "a calculated one from the Alexandria database"}, "values": {"sites": {"Au": {"isomer_shift_mm_per_s": null, "quadrupole_splitting_mm_per_s": 2.66, "Vzz_1e21_V_per_m2": 25.1, "asymmetry": 0, "Vzz_axis": "along c"}}}, "ground_state": {"method": "r²SCAN", "program": "dft", "energy_above_hull_meV_per_atom": 79, "magnetic_order": "none"}, "notes_on_the_results": {"notes": ["The parameters are for atoms at rest. Velocities are for the γ ray of 77.3 keV. The splitting has the sign of eQVzz, for the ground level's tabulated quadrupole moment Q of +547 mb (Stone, IAEA, INDC(NDS)-0833, 2021).", "At Au the isomer shift comes out as +4.16 mm/s.", "By Löwdin's projections in the DFT code, Au's d orbitals hold 9.68 electrons, and dxy + dx²−y² − (dxz + dyz)/2 − dz² is −0.04, with z along the axis of Vzz. These counts move charge from anions to cations, so they compare only between sites with like neighbours, and to about 0.03 electron. A positive imbalance makes Vzz more positive, but uneven p orbitals, which aren't counted, often outweigh it.", "The isomer shift is against a source in Pt, from the density at the nucleus by a straight line that is fitted to the measured shifts of 12 sites. It misses those by nearly a fifth of their range, so the shift isn't given as a value."]}, "run_times": {"this_property": ["r²SCAN single point with electric field gradients (4 atoms, 12,096 k-points): 7.0 min on 4 vCPUs (Intel Xeon).", "r²SCAN single point with electric field gradients on a coarser k-mesh as a check (4 atoms, 17×17×17 k-mesh): 83 s on 4 vCPUs (Intel Xeon).", "r²SCAN single point (4 atoms, 1,960 k-points): 40 s on 4 vCPUs (AMD EPYC).", "Together these used 36 vCPU-minutes."]}}